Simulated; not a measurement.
{"formula": "YAgAl3", "space_group": "I-4m2", "property": "relaxed structure and formation energy", "method": {"name": "r²SCAN", "program": "dft", "known_error": "On alloys and other crystals with few anions or none in our tests, it missed measured formation enthalpies by 0.05 eV per atom and volumes by 1.5% on average. Its competing phases and elements may have used any of our builds. Put on one zero, their energies agreed within 0.13 meV per atom in nine of ten, but about one magnetic run in fifty ended in another state."}, "notes": ["A learned potential took the relaxation's first steps, and DFT finished it. No distortion of lower symmetry was looked for, except any that an order of spins or orbitals brings, so the crystal may be unstable against one.", "The hull is built from a list of measured and predicted phases of these elements, in the same method. Most of those were relaxed by a learned potential and then loosely by DFT, which in a few left the potential's cell as it was.", "In our tests the cohesive energies of 22 transition metals missed by 0.4 eV per atom on average, and a compound carries its elements' errors in proportion.", "The states at the Fermi level are averaged over about 0.1 eV.", "A label such as Al1 counts that element's sites, in the structure's order.", "The formation energy is relative to hcp Y (ferromagnetic in r²SCAN, unlike the real metal; the moments lower that metal by about 40 meV per Y atom), fcc Ag and fcc Al.", "The relaxed crystal is itself among the listed phases, one from the Materials Project."], "values": {"formation_energy_eV_per_atom": -0.38, "energy_above_hull_meV_per_atom": 28, "cohesive_energy_eV_per_atom": 3.93, "band_gap_eV": 0.0, "states_at_fermi_level_per_eV_per_atom": 0.22, "unenhanced_sommerfeld_coefficient_mJ_per_K2_per_mol_of_atoms": 0.51, "density_g_per_cm3": 4.71, "volume_Å3_per_atom": 19.58, "magnetic_order": "none", "dimensions_of_bonding": 3, "is_polar": false, "nearest_neighbours_Å": {"Al–Al": 2.49, "Ag–Al": 2.61, "Y–Al": 3.2}, "neighbours": {"Y": "12 Al (8 at 3.20 and 4 at 3.50 Å) and 4 Ag at 3.50 Å", "Ag": "8 Al (4 at 2.61 and 4 at 2.95 Å) and 4 Y at 3.50 Å [distorted cuboctahedron]", "Al1": "4 Al at 2.61 Å, 4 Ag at 2.95 Å and 4 Y at 3.50 Å [distorted cuboctahedron]", "Al2": "3 Al (1 at 2.49 and 2 at 2.61 Å), 2 Ag at 2.61 Å and 4 Y at 3.20 Å"}, "lowest_mixture_of_other_formulas": [{"formula": "Y3Ag2Al7", "space_group": "R-3m", "share_of_atoms": 0.6, "formation_energy_eV_per_atom": -0.5, "structure_is_by_analogy": true}, {"formula": "YAg2Al3", "space_group": "P6/mmm", "share_of_atoms": 0.3, "formation_energy_eV_per_atom": -0.36, "structure_is_by_analogy": true}, {"formula": "Al", "share_of_atoms": 0.1}], "energy_above_that_mixture_meV_per_atom": 28}, "structure": {"cell": {"a": 4.169, "c": 11.263}, "sites": [["Y", "2a", 0, 0, 0], ["Ag", "2c", 0, 0.5, 0.25], ["Al", "2d", 0, 0.5, 0.75], ["Al", "4e", 0, 0, 0.3896]], "relaxed_in": "r²SCAN", "before_relaxation": {"source": "a calculated one from the Materials Project", "space_group": "I-4m2", "cell": {"a": 4.195, "c": 11.325}, "sites": [["Y", "2a", 0, 0, 0], ["Ag", "2c", 0, 0.5, 0.25], ["Al", "2d", 0, 0.5, 0.75], ["Al", "4e", 0, 0, 0.3902]]}}, "notes_on_the_results": {"notes": ["Another structure of this formula, one built by analogy with a form of CeAgAl₃, in space group I4mm, lies 22 meV per atom below the crystal. That structure has a formation energy of −0.403 eV per atom and 19.6 Å³ per atom, and is listed with 5 atoms in its primitive cell. On its own mesh of k-points, that structure's gap is zero in r²SCAN.", "No lower state came from starting with parallel spins."]}, "run_times": {"relaxation_and_ground_state": ["r²SCAN single point, 5 runs (5 atoms): from 5 s (400 k-points, light settings) to 12 s (400 k-points, spin-polarised, light settings) on 4 vCPUs (AMD EPYC), summing to 44 s.", "r²SCAN relaxation (5 atoms, 400 k-points, 6 steps): 12 s on 4 vCPUs (AMD EPYC).", "r²SCAN single point with band energies (5 atoms, 512 k-points, bands at 187 k-points): 13 s on 4 vCPUs (AMD EPYC).", "Together these used 4.6 vCPU-minutes."]}}